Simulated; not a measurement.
{"formula": "CsScGeCl6", "space_group": "P312", "property": "refractive index and optical absorption", "method": {"name": "r²SCAN+rVV10 by independent particles, moved to HSE06's gap, without excitons, local fields, phonons or spin–orbit coupling", "program": "dft", "known_error": "In our tests on 54 crystals with direct gaps over 1.2 eV, it missed the refractive index measured below the gap by 3% on average, while Abbe numbers were about a quarter too high, and absorption near the edge was often only half the measured."}, "notes": ["The onsets rest on HSE06's gap, which is too narrow in such halides, and leave out excitons, which lower a real edge and so take back part of that error. In our tests on five, that gap lay from 1.5 eV under the measured edge of absorption to 0.3 above it.", "Coordinates of k are in the reciprocal axes of the conventional cell.", "The remaining notes are on the crystal's structure and ground state.", "The gap of a halide in r²SCAN+rVV10 is typically 25 to 35% too narrow, by our tests."], "caution": "Some of these results are doubtful; see the notes after them.", "structure": {"cell": {"a": 6.695, "c": 7.641}, "sites": [["Cs", "1a", 0, 0, 0], ["Sc", "1d", "1/3", "2/3", 0.5], ["Ge", "1f", "2/3", "1/3", 0.5], ["Cl", "6l", 0.0175, 0.3779, 0.3103]], "relaxed_in": "r²SCAN+rVV10", "starting_structure": "a calculated one from the Alexandria database"}, "values": {"refractive_index_at_long_wavelengths": 1.79, "electronic_permittivity": 3.2, "refractive_index_at_589_nm": 1.84, "refractive_index_at_589_nm_by_polarisation": {"across c": 1.86, "along c": 1.79}, "birefringence_at_long_wavelengths": 0.058, "birefringence_at_589_nm": 0.075, "abbe_number": 21, "onset_of_direct_absorption_at_1_per_μm_eV": 4.38, "onset_above_band_gap_eV": 0.0, "onset_of_direct_absorption_at_10_per_μm_eV": 4.38, "direct_absorption_at_589_nm_per_μm": 0, "efficiency_of_an_ideal_solar_cell_0.5_μm_thick_by_direct_absorption_percent": 0.0}, "ground_state": {"method": "r²SCAN+rVV10", "program": "dft", "energy_above_hull_meV_per_atom": 55, "magnetic_order": "none"}, "notes_on_the_results": {"notes": ["Every transition is moved up by 0.94 eV, which makes the least direct gap 4.38 eV, as in HSE06. That is also its band gap, to within 0.02 eV.", "The transition across r²SCAN+rVV10's least direct gap, at a point near k = (0.33, 0.33, 0.44), is weak: its Kane energy 2|p|²/m is 0.66 eV, as a mean over polarisations (0.98 across c and 0.00 along c). The first transition at that point whose mean Kane energy is 1 eV or more lies 1.33 eV higher. But absorption is strong just above that gap, so the transition across the least direct gap doesn't describe the edge.", "Some polarisation reaches 1 per μm at 4.38 eV, but from 4.70 to 5.35 eV none does, and only at 5.41 eV do they all. By axis, it is first reached at 4.38 eV across c and 5.35 eV along c. In between, the strongest absorption falls back to 0.00 per μm, at 4.92 eV.", "Up to 11 eV, the mean ε₂, smoothed by 0.1 eV, has peaks of 4.5 at 4.4 eV, 5.5 at 6.1 eV and 6.4 at 8.0 eV.", "A weaker band lies below the main absorption, and the onset at 1 per μm may be either's."]}, "run_times": {"this_property": ["HSE06 single point with band energies (9 atoms, 3×3×3 k-mesh, bands at 6 k-points): 20 s on 16 vCPUs (Intel Xeon).", "r²SCAN+rVV10 single point with independent-particle optics (9 atoms, 81 k-points, 95 bands, k·p interpolation between the k-points): 43 s on 4 vCPUs (Intel Xeon).", "r²SCAN+rVV10 single point with independent-particle optics (9 atoms, 81 k-points, 1 k-point for the optics, 27 empty bands): 26 s on 4 vCPUs (Intel Xeon).", "Together these used 9.9 vCPU-minutes."]}}